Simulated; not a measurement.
{"formula": "Cu5Au6In", "space_group": "P2/m", "property": "band gap", "method": {"name": "HSE06, without phonons or spin–orbit coupling", "program": "dft", "known_error": "In our tests HSE06 closed several narrow gaps, of up to 0.3 eV, and an optical one of 0.75 eV. A zero can also be false where the real crystal has a lower symmetry."}, "values": {"band_gap_eV": 0.0, "band_gap_with_spin_orbit_eV": null}, "structure": {"cell": {"a": 4.589, "b": 5.895, "c": 6.907, "beta": 100.1}, "sites": [["Cu", "1a", 0, 0, 0], ["Cu", "2m", 0.2999, 0, 0.6782], ["Cu", "2n", 0.3086, 0.5, 0.6732], ["Au", "2j", 0.5, 0.2387, 0], ["Au", "4o", 0.2025, 0.2452, 0.3513], ["In", "1b", 0, 0.5, 0]], "relaxed_in": "r²SCAN", "starting_structure": "a calculated one from the Alexandria database"}, "ground_state": {"method": "r²SCAN", "program": "dft", "energy_above_hull_meV_per_atom": 27, "band_gap_eV": 0.0, "band_gap_with_spin_orbit_eV": 0.0, "magnetic_order": "none"}, "notes_on_the_results": {"notes": ["HSE06 with spin–orbit coupling wasn't run, since so plain a metal would have no gap with it either."]}, "run_times": {"this_property": ["HSE06 single point with band energies (12 atoms, 90 k-points, bands at 10 k-points): 49 s on 16 vCPUs (AMD EPYC)."]}}